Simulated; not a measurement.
{"material": "amorphous Al₇₀Zr₁₉Hf₁₁ oxide", "family": "amorphous high-κ oxides", "design": {"base": "Al", "second": "Zr", "second_percent": 19, "third": "Hf", "third_percent": 11, "fourth": null, "fourth_percent": 0, "nitrogen": 0}, "nominal_atomic_percent": {"Al": 26.42, "Hf": 4.15, "O": 62.26, "Zr": 7.17}, "method": "One cell of this glass, which learned potentials quenched from the melt and DFT then relaxed. One cell's values scatter about the glass's. Springs kept the hot anions from pairing. So fast a quench leaves more disorder than a real glass has, and the composition may really crystallise or unmix. VASP then calculated the cells in r²SCAN+rVV10 at one k-point, without spin. A cell counts as relaxed if no force is over 0.15 eV/Å. A learned potential proposes how the ions follow a strain or a field, and directions in which it slides are pinned. That can leave one cell's modulus a fifth too high. The moduli are Voigt's averages, an upper bound. Neighbours are counted within 1.32 times the cation's usual distance to its three nearest anions, and their means are over the cations. The mean bond length averages each kind of bond's median. The formation energy is from the elements' crystals and molecules, whose runs had their own cutoff and k-meshes, with no correction. The electrons' responses are plain r²SCAN's. The spectrum is of independent electrons on a finer mesh, with the empty bands raised by HSE06's shift. Tauc's line is fitted where α is 30,000 to 200,000 per cm, and no gap is given where it ends well below the cells' lowest transitions. The index is at 633 nm, from ε∞ in a finite field, with that spectrum's dispersion.", "check_against_measurements": {"summary": "Against measurements on dense films and bulk glasses of oxides and oxynitrides, this method's mean error, and its root-mean-square error in a change, were: density 1% low and 5% (45 cases); Young's modulus 18% low and 21% (29 cases); index 1% high and 3% (34 cases); dielectric constant κ 3% low and 37% (76 cases); Tauc gap 13% low and 23% (31 cases, and 1 with no value). Over amorphous materials of all sorts, they were 1% high and 2% for 50 bond lengths, and 1% high and 13% for 53 coordination numbers. No formation energy or thermal conductivity was compared.", "properties": {"density": {"bar": "met", "least_change_taken_as_resolved": "12%"}, "Young's modulus": {"bar": "missed, with an error in a change of 21% (23% among films), against a bar of 11% and 64% for predicting no change", "least_change_taken_as_resolved": "26%"}, "refractive index": {"bar": "missed, with an error in a change of 4.1% among films, against a bar of 3.5% and 19% for predicting no change", "least_change_taken_as_resolved": "7%"}, "dielectric constant κ": {"bar": "missed, with an error in a change of 37% (45% among films), against a bar of 15% and 90% for predicting no change", "least_change_taken_as_resolved": "57%"}, "Tauc gap": {"bar": "missed, with an error in a change of 23%, against a bar of 9% and 39% for predicting no change", "least_change_taken_as_resolved": "26%"}, "mean bond length": {"bar": "missed, with an error in a change of 2.7% among films, against a bar of 2% and 22% for predicting no change", "least_change_taken_as_resolved": "4%"}, "mean coordination number": {"bar": "missed, with an error in a change of 13% (15% among films), against a bar of 10% and 69% for predicting no change", "least_change_taken_as_resolved": "17%"}}}, "atoms_in_the_cell": {"Al": 26, "Hf": 4, "O": 61, "Zr": 7}, "density_g_per_cm3": 4.596, "youngs_modulus_gpa": 134.258, "mean_coordination": 5.216, "mean_bond_length_angstrom": 1.934, "formation_energy_ev_per_atom": -3.375, "static_dielectric_constant": 14.583, "refractive_index": 1.85, "tauc_gap_ev": 5.794, "bulk_modulus_gpa": 132.416, "shear_modulus_gpa": 50.434, "electronic_dielectric_constant": 3.35, "hse06_gap_between_levels_at_gamma_ev": 5.634, "failures": [], "structure_from_the_learned_potential": {"cubic_cell_side_angstrom": 10.322, "positions_angstrom": {"Al": [[7.332, 2.339, 0.411], [6.681, 2.906, 8.001], [1.834, 9.553, 3.818], [7.007, 6.186, 9.124], [8.35, 9.577, 5.701], [3.06, 9.975, 1.078], [0.92, 4.652, 5.644], [4.323, 0.862, 7.417], [4.886, 4.244, 9.769], [1.633, 9.442, 8.691], [1.622, 7.597, 1.312], [5.26, 4.126, 3.266], [6.492, 6.251, 1.522], [6.448, 8.341, 3.598], [8.984, 2.238, 5.811], [3.834, 2.342, 1.119], [0.977, 4.734, 2.691], [5.924, 1.077, 2.527], [3.295, 7.872, 6.473], [2.003, 4.806, 9.808], [8.409, 4.033, 2.761], [9.779, 1.405, 3.553], [9.74, 5.923, 0.21], [6.097, 2.504, 5.217], [4.767, 9.936, 4.816], [8.91, 0.38, 8.593]], "Hf": [[9.829, 9.532, 0.819], [6.111, 9.534, 0.222], [0.422, 2.379, 0.73], [3.306, 6.782, 3.824]], "O": [[5.386, 5.844, 0.144], [7.908, 6.934, 7.753], [7.903, 9.925, 7.355], [0.987, 0.794, 4.225], [2.505, 0.614, 8.087], [6.2, 7.847, 9.339], [6.851, 4.855, 2.609], [7.403, 2.838, 6.379], [4.06, 8.926, 0.016], [0.085, 5.934, 8.9], [2.926, 2.407, 6.115], [9.596, 8.395, 5.622], [5.642, 2.962, 0.498], [1.799, 4.379, 7.136], [2.44, 6.499, 0.149], [8.817, 2.869, 3.989], [2.293, 1.332, 1.029], [5.488, 10.315, 8.604], [3.306, 3.783, 0.279], [1.994, 4.487, 4.239], [4.802, 7.192, 7.425], [7.688, 1.928, 9.059], [2.721, 8.717, 2.347], [3.354, 0.361, 4.01], [4.611, 0.639, 1.368], [0.655, 4.689, 0.858], [2.423, 7.998, 8.027], [7.987, 7.48, 3.441], [10.211, 0.845, 9.811], [6.095, 10.093, 3.58], [10.301, 6.075, 5.729], [9.635, 5.267, 3.076], [6.827, 8.711, 5.446], [3.881, 2.942, 2.802], [0.272, 8.931, 2.94], [6.236, 8.038, 1.736], [1.151, 3.204, 9.28], [4.88, 2.649, 7.91], [3.648, 5.101, 8.648], [8.685, 3.215, 1.151], [5.327, 1.083, 5.83], [7.961, 5.998, 0.307], [4.555, 5.69, 2.811], [10.165, 7.458, 0.938], [3.332, 6.153, 5.753], [9.753, 0.87, 1.915], [6.438, 4.543, 8.623], [4.234, 9.446, 6.496], [0.26, 3.036, 5.737], [1.539, 6.479, 2.756], [9.715, 1.474, 7.331], [1.544, 9.225, 0.194], [8.181, 9.538, 10.013], [5.112, 3.993, 5.125], [7.077, 0.82, 1.254], [2.185, 8.291, 5.029], [6.247, 2.504, 3.46], [10.271, 9.094, 8.294], [0.876, 2.898, 2.695], [4.749, 8.119, 4.209], [8.738, 0.697, 4.864]], "Zr": [[1.25, 2.274, 7.515], [2.423, 2.252, 4.112], [4.048, 7.171, 9.347], [9.831, 7.244, 7.436], [6.187, 8.735, 7.398], [3.77, 4.361, 6.714], [9.841, 7.264, 3.899]]}}, "structure_relaxed_by_dft": {"cubic_cell_side_angstrom": 10.307, "positions_angstrom": {"Al": [[7.325, 2.336, 0.415], [6.671, 2.903, 7.99], [1.842, 9.541, 3.803], [6.989, 6.177, 9.134], [8.351, 9.56, 5.7], [3.059, 9.958, 1.081], [0.923, 4.642, 5.632], [4.321, 0.857, 7.413], [4.863, 4.226, 9.732], [1.633, 9.426, 8.686], [1.604, 7.599, 1.313], [5.255, 4.117, 3.257], [6.374, 6.216, 1.567], [6.449, 8.329, 3.602], [8.969, 2.237, 5.797], [3.83, 2.347, 1.111], [0.978, 4.725, 2.691], [5.928, 1.066, 2.526], [3.292, 7.854, 6.451], [1.968, 4.812, 9.776], [8.406, 4.032, 2.759], [9.77, 1.411, 3.546], [9.697, 5.897, 0.221], [6.092, 2.503, 5.208], [4.765, 9.931, 4.816], [8.884, 0.395, 8.585]], "Hf": [[9.803, 9.511, 0.807], [6.089, 9.523, 0.22], [0.425, 2.371, 0.734], [3.312, 6.788, 3.794]], "O": [[5.359, 5.825, 0.126], [7.9, 6.939, 7.767], [7.886, 9.925, 7.343], [0.992, 0.783, 4.215], [2.505, 0.61, 8.076], [6.177, 7.833, 9.334], [6.848, 4.831, 2.621], [7.388, 2.836, 6.371], [4.038, 8.925, 10.3], [0.094, 5.896, 8.899], [2.929, 2.407, 6.097], [9.613, 8.393, 5.634], [5.63, 2.958, 0.493], [1.797, 4.366, 7.12], [2.423, 6.498, 0.147], [8.785, 2.861, 3.986], [2.293, 1.328, 1.043], [5.489, 10.304, 8.597], [3.285, 3.772, 0.254], [2.002, 4.486, 4.229], [4.786, 7.18, 7.404], [7.681, 1.931, 9.048], [2.748, 8.679, 2.346], [3.358, 0.359, 3.99], [4.612, 0.635, 1.366], [0.646, 4.675, 0.868], [2.4, 7.979, 7.999], [8.007, 7.515, 3.437], [10.194, 0.843, 9.794], [6.098, 10.078, 3.589], [10.295, 6.065, 5.728], [9.628, 5.261, 3.09], [6.834, 8.678, 5.446], [3.862, 2.968, 2.787], [0.313, 8.899, 2.901], [6.197, 8.021, 1.747], [1.129, 3.2, 9.259], [4.867, 2.653, 7.905], [3.631, 5.101, 8.622], [8.679, 3.211, 1.153], [5.323, 1.084, 5.829], [7.923, 5.973, 0.334], [4.614, 5.721, 2.759], [10.141, 7.44, 0.917], [3.332, 6.143, 5.718], [9.745, 0.861, 1.913], [6.422, 4.542, 8.598], [4.226, 9.431, 6.488], [0.268, 3.024, 5.711], [1.544, 6.463, 2.743], [9.698, 1.474, 7.316], [1.539, 9.218, 0.205], [8.151, 9.528, 9.984], [5.112, 3.998, 5.108], [7.078, 0.816, 1.253], [2.184, 8.267, 5.006], [6.219, 2.493, 3.454], [10.25, 9.076, 8.31], [0.858, 2.89, 2.707], [4.749, 8.113, 4.223], [8.745, 0.689, 4.858]], "Zr": [[1.245, 2.265, 7.503], [2.416, 2.248, 4.101], [4.031, 7.154, 9.326], [9.831, 7.228, 7.439], [6.19, 8.711, 7.39], [3.769, 4.361, 6.694], [9.85, 7.259, 3.908]]}}, "run_times": ["melt and quench on the learned potential PET-MAD-S 1.6 (with VASP's single points, to correct its pressure), 6 runs (98 atoms): 5,560 to 5,667 s each on 4 vCPUs (AMD EPYC).", "r²SCAN+rVV10 relaxation in VASP, 6 runs (98 atoms): 228 to 361 s each on 16 vCPUs (AMD EPYC, Intel Xeon).", "r²SCAN response to a field in VASP, 4 runs (98 atoms): 559 to 1,671 s each on 16 vCPUs (AMD EPYC, Intel Xeon).", "r²SCAN+rVV10 force constants in VASP, 4 runs (98 atoms): 537 to 869 s each on 16 vCPUs (AMD EPYC).", "r²SCAN+rVV10 elastic constants in VASP, 6 runs (98 atoms): 553 to 1,082 s each on 16 vCPUs (AMD EPYC, Intel Xeon).", "HSE06 levels in VASP, 4 runs (98 atoms): 124 to 210 s each on 16 vCPUs (AMD EPYC, Intel Xeon).", "r²SCAN optical spectrum in VASP, 4 runs (98 atoms): 422 to 878 s each on 16 vCPUs (AMD EPYC, Intel Xeon)."]}